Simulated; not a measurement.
{"series": "Responses to fields and strains: Fluorite oxides with 1 Ba on cation sites and 1 anion vacancy, in a cell of 32 formula units, stress-free", "what_changes": "the host", "about": "These values are gathered from the members' own records, and the series may have further members that aren't given here. A pair of members is compared in the methods that have both. The methods disagree on it if two put it in opposite orders, each by more than any stated margin, and it's otherwise too close to tell if one is within that margin. Signs are counted likewise. A percentage is null where the mean size is within the margin. Agreement between methods doesn't show that they're right.", "quantities": [{"quantity": "the polar phase's mean static permittivity", "methods_and_checks": ["DFT, for one domain at 0 K, from structures that the learned potential PET-MAD proposed. Each functional has its own relaxations. Against measurements, the static permittivity of stress-free cells in r²SCAN+rVV10 had errors of −31 to +145% (8 values) in HfO2 and its alloys and −11 to +27% (6 values) in ZrO2 and its alloys."], "members": [{"member": "Hf0.5Zr0.5O2", "r²SCAN+rVV10": 23.3, "r²SCAN": 24.1, "PBEsol": 24.7, "LDA": 23.2, "HSE06": 23.3}, {"member": "HfO2", "r²SCAN+rVV10": 21.3, "r²SCAN": 22.0, "PBEsol": 22.6, "LDA": 21.4, "HSE06": 21.3}, {"member": "ZrO2", "r²SCAN+rVV10": 25.3, "r²SCAN": 26.2, "PBEsol": 26.7, "LDA": 24.9, "HSE06": 25.3}, {"member": "Hf0.75Zr0.25O2", "r²SCAN+rVV10": 22.2, "r²SCAN": 23.0, "PBEsol": 23.5, "LDA": 22.2, "HSE06": 22.2}, {"member": "Hf0.25Zr0.75O2", "r²SCAN+rVV10": 24.4, "r²SCAN": 25.2, "PBEsol": 25.7, "LDA": 24.1, "HSE06": 24.3}], "agreement": {"margin": 0.2, "all methods": {"on_each_member's_sign": {"agree": 5, "disagree": 0}, "on_each_pair's_order": {"agree": 10, "disagree": 0}}, "r²SCAN against r²SCAN+rVV10": {"on_each_member's_sign": {"agree": 5, "disagree": 0}, "on_each_pair's_order": {"agree": 10, "disagree": 0}, "mean_difference": 0.8, "mean_absolute_difference_as_percent_of_the_mean_size": 3.4, "mean_absolute_difference_in_changes_between_members_as_percent_of_their_mean_size": 3.9}, "PBEsol against r²SCAN+rVV10": {"on_each_member's_sign": {"agree": 5, "disagree": 0}, "on_each_pair's_order": {"agree": 10, "disagree": 0}, "mean_difference": 1.34, "mean_absolute_difference_as_percent_of_the_mean_size": 5.8, "mean_absolute_difference_in_changes_between_members_as_percent_of_their_mean_size": 2.9}, "LDA against r²SCAN+rVV10": {"on_each_member's_sign": {"agree": 5, "disagree": 0}, "on_each_pair's_order": {"agree": 10, "disagree": 0}, "mean_difference": -0.14, "mean_absolute_difference_as_percent_of_the_mean_size": 0.8, "mean_absolute_difference_in_changes_between_members_as_percent_of_their_mean_size": 12.7}, "HSE06 against r²SCAN+rVV10": {"on_each_member's_sign": {"agree": 5, "disagree": 0}, "on_each_pair's_order": {"agree": 10, "disagree": 0}, "mean_difference": -0.02, "mean_absolute_difference_as_percent_of_the_mean_size": 0.1, "mean_absolute_difference_in_changes_between_members_as_percent_of_their_mean_size": 2.0}}}, {"quantity": "the polar phase's e33, in C/m²", "methods_and_checks": ["DFT, for one domain at 0 K, from structures that the learned potential PET-MAD proposed. Each functional has its own relaxations. Signs are for an axis along the polarisation, as counted from the fluorite structure. This quantity wasn't checked against measurements in HfO2 or ZrO2."], "members": [{"member": "Hf0.5Zr0.5O2", "r²SCAN+rVV10": -1.51, "r²SCAN": -1.35, "PBEsol": -1.43, "LDA": -1.65, "HSE06": -1.32}, {"member": "HfO2", "r²SCAN+rVV10": -1.41, "r²SCAN": -1.29, "PBEsol": -1.35, "LDA": -1.51, "HSE06": -1.31}, {"member": "ZrO2", "r²SCAN+rVV10": -1.62, "r²SCAN": -1.42, "PBEsol": -1.53, "LDA": -1.8, "HSE06": -1.35}, {"member": "Hf0.75Zr0.25O2", "r²SCAN+rVV10": -1.49, "r²SCAN": -1.34, "PBEsol": -1.41, "LDA": -1.62, "HSE06": -1.32}, {"member": "Hf0.25Zr0.75O2", "r²SCAN+rVV10": -1.58, "r²SCAN": -1.4, "PBEsol": -1.49, "LDA": -1.75, "HSE06": -1.34}], "agreement": {"margin": 0.015, "all methods": {"on_each_member's_sign": {"agree": 5, "disagree": 0}, "on_each_pair's_order": {"agree": 6, "disagree": 0, "too_close_to_tell": 4}}, "r²SCAN against r²SCAN+rVV10": {"on_each_member's_sign": {"agree": 5, "disagree": 0}, "on_each_pair's_order": {"agree": 9, "disagree": 0, "too_close_to_tell": 1}, "mean_difference": 0.162, "mean_absolute_difference_as_percent_of_the_mean_size": 10.6, "mean_absolute_difference_in_changes_between_members_as_percent_of_their_mean_size": 37.3}, "PBEsol against r²SCAN+rVV10": {"on_each_member's_sign": {"agree": 5, "disagree": 0}, "on_each_pair's_order": {"agree": 10, "disagree": 0}, "mean_difference": 0.08, "mean_absolute_difference_as_percent_of_the_mean_size": 5.3, "mean_absolute_difference_in_changes_between_members_as_percent_of_their_mean_size": 13.7}, "LDA against r²SCAN+rVV10": {"on_each_member's_sign": {"agree": 5, "disagree": 0}, "on_each_pair's_order": {"agree": 10, "disagree": 0}, "mean_difference": -0.144, "mean_absolute_difference_as_percent_of_the_mean_size": 9.5, "mean_absolute_difference_in_changes_between_members_as_percent_of_their_mean_size": 39.2}, "HSE06 against r²SCAN+rVV10": {"on_each_member's_sign": {"agree": 5, "disagree": 0}, "on_each_pair's_order": {"agree": 6, "disagree": 0, "too_close_to_tell": 4}, "mean_difference": 0.194, "mean_absolute_difference_as_percent_of_the_mean_size": 12.7, "mean_absolute_difference_in_changes_between_members_as_percent_of_their_mean_size": 80.4}}}, {"quantity": "the polar phase's d33 with its plane clamped, in pm/V", "methods_and_checks": ["DFT, for one domain at 0 K, from structures that the learned potential PET-MAD proposed. Each functional has its own relaxations. Signs are for an axis along the polarisation, as counted from the fluorite structure. This quantity wasn't checked against measurements in HfO2 or ZrO2."], "members": [{"member": "Hf0.5Zr0.5O2", "r²SCAN+rVV10": -4.17, "r²SCAN": -3.69, "PBEsol": -4.08, "LDA": -4.59, "HSE06": -3.5}, {"member": "HfO2", "r²SCAN+rVV10": -3.72, "r²SCAN": -3.37, "PBEsol": -3.71, "LDA": -4.02, "HSE06": -3.4}, {"member": "ZrO2", "r²SCAN+rVV10": -4.62, "r²SCAN": -3.99, "PBEsol": -4.49, "LDA": -5.18, "HSE06": -3.66}, {"member": "Hf0.75Zr0.25O2", "r²SCAN+rVV10": -4.04, "r²SCAN": -3.59, "PBEsol": -3.96, "LDA": -4.42, "HSE06": -3.46}, {"member": "Hf0.25Zr0.75O2", "r²SCAN+rVV10": -4.46, "r²SCAN": -3.89, "PBEsol": -4.34, "LDA": -4.98, "HSE06": -3.61}], "agreement": {"margin": 0.05, "all methods": {"on_each_member's_sign": {"agree": 5, "disagree": 0}, "on_each_pair's_order": {"agree": 8, "disagree": 0, "too_close_to_tell": 2}}, "r²SCAN against r²SCAN+rVV10": {"on_each_member's_sign": {"agree": 5, "disagree": 0}, "on_each_pair's_order": {"agree": 10, "disagree": 0}, "mean_difference": 0.496, "mean_absolute_difference_as_percent_of_the_mean_size": 11.8, "mean_absolute_difference_in_changes_between_members_as_percent_of_their_mean_size": 30.6}, "PBEsol against r²SCAN+rVV10": {"on_each_member's_sign": {"agree": 5, "disagree": 0}, "on_each_pair's_order": {"agree": 10, "disagree": 0}, "mean_difference": 0.086, "mean_absolute_difference_as_percent_of_the_mean_size": 2.0, "mean_absolute_difference_in_changes_between_members_as_percent_of_their_mean_size": 12.6}, "LDA against r²SCAN+rVV10": {"on_each_member's_sign": {"agree": 5, "disagree": 0}, "on_each_pair's_order": {"agree": 10, "disagree": 0}, "mean_difference": -0.436, "mean_absolute_difference_as_percent_of_the_mean_size": 10.4, "mean_absolute_difference_in_changes_between_members_as_percent_of_their_mean_size": 29.7}, "HSE06 against r²SCAN+rVV10": {"on_each_member's_sign": {"agree": 5, "disagree": 0}, "on_each_pair's_order": {"agree": 8, "disagree": 0, "too_close_to_tell": 2}, "mean_difference": 0.676, "mean_absolute_difference_as_percent_of_the_mean_size": 16.1, "mean_absolute_difference_in_changes_between_members_as_percent_of_their_mean_size": 69.8}}}, {"quantity": "the tetragonal phase's mean static permittivity", "methods_and_checks": ["DFT, for one domain at 0 K, from structures that the learned potential PET-MAD proposed. Each functional has its own relaxations. Against measurements, the static permittivity of stress-free cells in r²SCAN+rVV10 had errors of −31 to +145% (8 values) in HfO2 and its alloys and −11 to +27% (6 values) in ZrO2 and its alloys."], "members": [{"member": "Hf0.5Zr0.5O2", "note": "In every method the tetragonal cell has distorted with the cell's own period, and only 44 to 55% of the Hf and Zr that could have eight bonds keep them. That can halve its permittivity.", "r²SCAN+rVV10": 31.7, "r²SCAN": 33.1, "PBEsol": 33.4, "LDA": 30.1, "HSE06": 31.3}, {"member": "HfO2", "note": "In every method the tetragonal cell has distorted with the cell's own period, and only 48 to 55% of the Hf and Zr that could have eight bonds keep them. That can halve its permittivity.", "r²SCAN+rVV10": 34.0, "r²SCAN": 35.2, "PBEsol": 36.1, "LDA": 34.6, "HSE06": 33.9}, {"member": "ZrO2", "note": "In HSE06 the tetragonal cell has distorted with the cell's own period, and only 33% of the Hf and Zr that could have eight bonds keep them. That can halve its permittivity. The other methods are in a less distorted form. In r²SCAN+rVV10 the tetragonal cell would deform if it were wholly free, so its permittivity is only that of a held cell. The other methods weren't tested for that. The tetragonal phase's ions don't respond linearly to fields of ±1 MV/cm in r²SCAN+rVV10, so its linear values may hold only for much smaller ones.", "PBEsol": 138.9, "LDA": 50.3, "HSE06": 34.3}, {"member": "Hf0.75Zr0.25O2", "note": "In every method the tetragonal cell has distorted with the cell's own period, and only 55 to 59% of the Hf and Zr that could have eight bonds keep them. That can halve its permittivity.", "r²SCAN+rVV10": 35.2, "r²SCAN": 37.4, "PBEsol": 37.8, "LDA": 35.1, "HSE06": 36.1}, {"member": "Hf0.25Zr0.75O2", "note": "In every method the tetragonal cell has distorted with the cell's own period, and only 33 to 74% of the Hf and Zr that could have eight bonds keep them. That can halve its permittivity.", "r²SCAN+rVV10": 37.5, "r²SCAN": 43.1, "PBEsol": 38.1, "LDA": 36.0, "HSE06": 33.1}]}, {"quantity": "the monoclinic phase's mean static permittivity", "methods_and_checks": ["DFT, for one domain at 0 K, from structures that the learned potential PET-MAD proposed. Each functional has its own relaxations. Against measurements, the static permittivity of stress-free cells in r²SCAN+rVV10 had errors of −31 to +145% (8 values) in HfO2 and its alloys and −11 to +27% (6 values) in ZrO2 and its alloys."], "members": [{"member": "Hf0.5Zr0.5O2", "r²SCAN+rVV10": 18.9, "r²SCAN": 19.3, "PBEsol": 19.8, "LDA": 18.8, "HSE06": 18.6}, {"member": "HfO2", "r²SCAN+rVV10": 17.6, "r²SCAN": 18.0, "PBEsol": 18.6, "LDA": 17.7, "HSE06": 17.4}, {"member": "ZrO2", "r²SCAN+rVV10": 20.1, "r²SCAN": 20.6, "PBEsol": 21.1, "LDA": 19.8, "HSE06": 19.8}, {"member": "Hf0.75Zr0.25O2", "r²SCAN+rVV10": 18.2, "r²SCAN": 18.7, "PBEsol": 19.2, "LDA": 18.2, "HSE06": 18.0}, {"member": "Hf0.25Zr0.75O2", "r²SCAN+rVV10": 19.5, "r²SCAN": 20.0, "PBEsol": 20.5, "LDA": 19.3, "HSE06": 19.2}], "agreement": {"margin": 0.2, "all methods": {"on_each_member's_sign": {"agree": 5, "disagree": 0}, "on_each_pair's_order": {"agree": 10, "disagree": 0}}, "r²SCAN against r²SCAN+rVV10": {"on_each_member's_sign": {"agree": 5, "disagree": 0}, "on_each_pair's_order": {"agree": 10, "disagree": 0}, "mean_difference": 0.46, "mean_absolute_difference_as_percent_of_the_mean_size": 2.4, "mean_absolute_difference_in_changes_between_members_as_percent_of_their_mean_size": 4.8}, "PBEsol against r²SCAN+rVV10": {"on_each_member's_sign": {"agree": 5, "disagree": 0}, "on_each_pair's_order": {"agree": 10, "disagree": 0}, "mean_difference": 0.98, "mean_absolute_difference_as_percent_of_the_mean_size": 5.2, "mean_absolute_difference_in_changes_between_members_as_percent_of_their_mean_size": 3.2}, "LDA against r²SCAN+rVV10": {"on_each_member's_sign": {"agree": 5, "disagree": 0}, "on_each_pair's_order": {"agree": 10, "disagree": 0}, "mean_difference": -0.1, "mean_absolute_difference_as_percent_of_the_mean_size": 0.7, "mean_absolute_difference_in_changes_between_members_as_percent_of_their_mean_size": 15.9}, "HSE06 against r²SCAN+rVV10": {"on_each_member's_sign": {"agree": 5, "disagree": 0}, "on_each_pair's_order": {"agree": 10, "disagree": 0}, "mean_difference": -0.26, "mean_absolute_difference_as_percent_of_the_mean_size": 1.4, "mean_absolute_difference_in_changes_between_members_as_percent_of_their_mean_size": 4.8}}}]}